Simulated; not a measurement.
{"formula": "AuS", "space_group": "C2/m", "property": "Bader charges", "method": {"name": "r²SCAN+rVV10, with Bader's analysis of the density", "program": "our DFT code", "known_error": "In our tests on over 100 crystals, our DFT code's and VASP's mean charges of an element differed by 0.01 e in the median, and by about 0.3 e at most, in perchlorates, where our DFT code's match a calculation with all the electrons."}, "notes": ["Sites are numbered by element in the order of the structure's list, and are given only where an element's atoms differ by 0.05 e or more.", "A Bader charge is not an oxidation state: in a salt it's usually smaller, and in an alloy it also counts how the atoms share the space.", "Our own script averages the atoms' charges, and gives any maximum of the density on a bond between two like atoms of a non-metal or metalloid to those atoms.", "The values leave out spin–orbit coupling."], "caution": "The crystal's structure or ground state is in some doubt; see the notes after the results.", "structure": {"cell": {"a": 12.129, "b": 3.518, "c": 8.175, "beta": 103.91}, "sites": [["Au", "4i", 0.0397, 0, 0.297], ["Au", "4i", 0.3551, 0, 0.9861], ["S", "4i", 0.3277, 0, 0.6941], ["S", "4i", 0.4057, 0, 0.2791]], "relaxed_in": "r²SCAN+rVV10", "starting_structure": "a calculated one from the Alexandria database"}, "values": {"mean_charges_e": {"Au": 0.27, "S": -0.27}, "charges_of_unlike_sites_e": {"Au1": 0.41, "Au2": 0.14}, "mean_basin_volumes_Å3": {"Au": 21.5, "S": 20.9}}, "ground_state": {"method": "r²SCAN+rVV10", "program": "our DFT code", "energy_above_hull_meV_per_atom": 6, "magnetic_order": "none"}, "notes_on_the_results": {"notes": ["The remaining notes are on the crystal's structure and ground state.", "The crystal lies 6 meV per atom above another structure of this formula, one from our own calculations in space group C2/m too but with its atoms arranged differently.", "In r²SCAN+rVV10, a gap as narrow as this crystal's is often half the real one, or less."]}, "run_times": {"this_property": ["Our DFT code, r²SCAN+rVV10 single point with Bader charges (8 atoms, 240 k-points): 25 s on 4 vCPUs (AMD EPYC)."]}}